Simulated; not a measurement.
{"reaction": "InCl2(OtBu) → InCl2(OH) + Me2C=CH2", "what": "Loss of an alkene from OtBu in (tert-butoxo)dichloroindium, in the gas", "ligands": {"OtBu": "tert-butoxo", "OH": "hydroxo"}, "about": "Each species is calculated as one uncharged molecule in vacuum, in its lowest form found, whatever its form in a real solid, liquid or vapour. Molecules are chosen to fill series, and some have never been made.", "series": ["Loss of an alkene from OtBu in MCl2(OtBu), in the gas", "Loss of an alkene from X in InCl2X, in the gas", "Loss of an alkene from OtBu in In(OtBu)Z2, in the gas"], "method": {"program": "The DFT code, in Gaussian basis sets, with all electrons and scalar relativity (X2C).", "structures": "Shapes, conformers and spins were searched with the learned potential OrbMol-v2. The lowest few of each spin were then relaxed in PBE0-D3(BJ), which also gave the harmonic vibrations. That used x2c-TZVPPall on C and H, and the energies' basis on other atoms.", "energies": "Single points on those structures, each with a search for lower electronic states, in x2c-TZVPPall (quadruple zeta from K on) with added diffuse functions, and with no counterpoise correction. Open shells are unrestricted, and so is a singlet where that lowers it. Each species has the spin that is lowest in ωB97M-V, which is the main method. ωB97M(2) is a double hybrid.", "CCSD(T)": "On restricted Hartree–Fock orbitals, in x2c-TZVPPall, plus MP2's change on going to x2c-QZVPPall with added diffuse functions. Hf to Hg instead have cc-pwCVTZ-PP and cc-pwCVQZ-PP, with core potentials. The valence is correlated, with any shells just under it, and the rest is frozen. It isn't extrapolated to a complete basis.", "thermal_terms": "An ideal gas at 1 bar, of rigid rotors with PBE0-D3(BJ)'s unscaled harmonic vibrations. The entropy of modes under about 100 cm⁻¹ is damped by Grimme's formula. Only one conformer counts, so entropies and free energies of floppy molecules are rough. All the methods share these terms, and the spin–orbit shift.", "charges_and_bond_orders": "Intrinsic charges and spin populations come from the DFT code's own form of intrinsic atomic orbitals, and bond orders are Wiberg–Mayer indices in similar orbitals.", "spin_orbit_coupling": "Its shift is that of self-consistent two-component PBE0, in a triple-zeta basis with spin–orbit core potentials on heavy atoms. A light degenerate radical has its first-order lowering instead, and a free F, Cl or Br atom has its hydride's shift plus that lowering (an atom's from the DFT code's built-in PBE atom)."}, "check_against_measurements": "This kind of step is unchecked, as the check had no such case. On 16 measured enthalpies of reductive elimination (of H2, CH4, SiH4 or a halogen, mostly from groups 13 and 14), ωB97M-V is off by a mean of 11 kJ/mol (3.7%), and passes the marks that were set beforehand.", "check_of_the_search": "Of 139 random reactions that were searched again, with 2.5 times the effort and other random starts, 0 of 263 species and 2 of 32 saddles came out over 4 kJ/mol lower. The largest fall in a barrier was 41 kJ/mol (13%). The reaction enthalpies moved by a mean of 0.1 kJ/mol (0.04%). That leaves out 1 whose repeat hadn't ended.", "products_less_reactants": {"enthalpy_at_298_K_kJ_per_mol": {"ωB97M-V": 64.2, "PBE0-D3(BJ)": 68.8, "r²SCAN-D4": 67.3, "ωB97M(2)": 67.7, "CCSD(T)": 64.8}, "agreement": "The 5 values agree on its sign. They span 5 kJ/mol, or 7% of ωB97M-V's.", "its_parts_kJ_per_mol": {"ωB97M-V electronic energy": 73.2, "spin–orbit shift": 0.0, "PBE0-D3(BJ) zero-point energy": -11.0, "heating to 298 K": 1.9}, "PBE0-D3(BJ)_entropy_at_298_K_J_per_mol_K": 188, "ωB97M-V_Gibbs_energy_at_1_bar_kJ_per_mol": {"298 K": 8, "500 K": -32, "700 K": -73}, "D3(BJ)_dispersion's_part_of_PBE0's_value_kJ_per_mol": 15.0}, "barrier": {"path": "One step, in the reactant's spin, in which a hydrogen moves from the alkyl group's second carbon to the ligand's donor atom, whose bond to that group breaks. No other mechanism was searched, and one may be faster.", "search": "It's the lowest found in 24 tries with the learned potential OrbMol-v2, refined in PBE0-D3(BJ). Only the potential's own saddle, which lies close by, was followed downhill to both sides.", "check_against_measurements": "This kind of step is unchecked, as the check had no such case. A check on 9 measured activation energies (of β-hydride elimination from alkyls of B, Al and Ga, and of the decay of SiH4, Si2H6 and GeH4) missed its marks, as only 5 gave a saddle in PBE0. With ωB97M-V added for such saddles, 9 of the same cases give one, and ωB97M-V is off by a mean of 10 kJ/mol (6.3%), and most on Si2H6, whose saddle lies under its products. Its changes between like molecules are 83% off, and too few are clear for a verdict.", "from_the_separate_reactants_to_the_saddle_without_tunnelling": {"enthalpy_at_298_K_kJ_per_mol": {"ωB97M-V": 233.6, "PBE0-D3(BJ)": 222.5, "r²SCAN-D4": 205.0, "ωB97M(2)": 231.2, "CCSD(T)": 236.7}, "agreement": "The 5 values agree on its sign. They span 32 kJ/mol, or 14% of ωB97M-V's.", "its_parts_kJ_per_mol": {"ωB97M-V electronic energy": 252.5, "spin–orbit shift": 0.0, "PBE0-D3(BJ) zero-point energy": -20.4, "heating to 298 K": 1.5}, "PBE0-D3(BJ)_entropy_at_298_K_J_per_mol_K": 17, "ωB97M-V_Gibbs_energy_at_1_bar_kJ_per_mol": {"298 K": 228, "500 K": 225, "700 K": 222}, "D3(BJ)_dispersion's_part_of_PBE0's_value_kJ_per_mol": 2.2}, "saddle_in_PBE0-D3(BJ)": {"imaginary_wavenumber_cm⁻¹": 1467, "breaking": [{"bond": "C–H", "length_Å": 1.292, "order": 0.48}, {"bond": "O–C", "length_Å": 2.085, "order": 0.32}], "forming": [{"bond": "O–H", "length_Å": 1.329, "order": 0.32}], "moving_hydrogen's_intrinsic_charge_e": 0.33, "centre's_intrinsic_charge_e": 1.07, "atoms_Å": "In 0.000 0.000 0.000; Cl -1.928 1.078 -0.699; Cl 1.992 1.059 -0.617; C 2.326 -3.336 0.592; C 1.595 -2.963 1.829; C 2.272 -2.039 2.774; C 0.470 -3.709 2.245; O 0.204 -1.643 1.012; H 3.100 -4.061 0.873; H 1.666 -3.812 -0.130; H 2.818 -2.478 0.136; H 1.576 -1.645 3.511; H 2.767 -1.220 2.256; H 3.038 -2.616 3.306; H -0.160 -2.746 1.657; H 0.248 -4.627 1.713; H 0.209 -3.686 3.297"}}, "rates": {"method": "Transition-state theory for this one path, with no tunnelling or recrossing. It's capped where the step or its reverse would outrun the collisions of hard spheres 5 Å across. It's the forward rate alone, in the high-pressure limit, so a small molecule at a reactor's pressure can be far slower, and a surface far faster. The rates aren't checked against measurements, and an error of 10 kJ/mol changes one 8-fold at 300 °C. The methods share their entropies, whose error can be tenfold too, and isn't in the spread.", "200 °C": {"log10_of_the_rate_per_s": {"ωB97M-V": -11.9, "PBE0-D3(BJ)": -10.7, "r²SCAN-D4": -8.8, "ωB97M(2)": -11.6, "CCSD(T)": -12.3}, "spread_across_methods_in_powers_of_ten": 3.5, "in_ωB97M-V": {"set_by": "the saddle", "ΔH_kJ_per_mol": 234, "log10_of_the_prefactor_of_exp(−ΔH/RT)_per_s": 13.9}}, "300 °C": {"log10_of_the_rate_per_s": {"ωB97M-V": -7.3, "PBE0-D3(BJ)": -6.3, "r²SCAN-D4": -4.7, "ωB97M(2)": -7.1, "CCSD(T)": -7.6}, "spread_across_methods_in_powers_of_ten": 2.9, "in_ωB97M-V": {"set_by": "the saddle", "ΔH_kJ_per_mol": 234, "log10_of_the_prefactor_of_exp(−ΔH/RT)_per_s": 14.0}}, "400 °C": {"log10_of_the_rate_per_s": {"ωB97M-V": -4.1, "PBE0-D3(BJ)": -3.2, "r²SCAN-D4": -1.9, "ωB97M(2)": -3.9, "CCSD(T)": -4.3}, "spread_across_methods_in_powers_of_ten": 2.5, "in_ωB97M-V": {"set_by": "the saddle", "ΔH_kJ_per_mol": 234, "log10_of_the_prefactor_of_exp(−ΔH/RT)_per_s": 14.1}}}, "species": [{"species": "InCl2(OtBu)", "name": "(tert-butoxo)dichloroindium", "formula": "C4H9Cl2InO", "spin": "singlet", "starts_relaxed": {"by the learned potential": 32, "by DFT, until clearly higher": 1}, "in_PBE0-D3(BJ)": {"bonds_to_the_centre": [{"ligand": "Cl", "count": 1, "distances_Å": {"In–Cl": 2.3}, "bond_order": 0.94, "relaxed_force_constant_N_per_m": 225, "ligand's_intrinsic_charge_e": -0.35}, {"ligand": "Cl", "count": 1, "distances_Å": {"In–Cl": 2.313}, "bond_order": 0.88, "relaxed_force_constant_N_per_m": 211, "ligand's_intrinsic_charge_e": -0.37}, {"ligand": "OtBu", "count": 1, "distances_Å": {"In–O": 1.958}, "bond_order": 0.82, "relaxed_force_constant_N_per_m": 313, "ligand's_intrinsic_charge_e": -0.4}], "angles_degrees": {"Cl–In–Cl": [118], "Cl–In–O": [117, 126]}, "centre's_charge_e": {"intrinsic": 1.12, "Bader": 1.69}, "dipole_moment_D": 2.56, "highest_filled_level_eV": -8.17, "orbital_gap_eV": 5.79, "zero_point_energy_kJ_per_mol": 334.6, "entropy_at_298_K_J_per_mol_K": 451, "strongest_harmonic_infrared_bands_[cm⁻¹,km/mol]": [[383, 86], [973, 121], [1212, 130], [3112, 52], [3139, 64]], "atoms_Å": "In 0.000 0.000 0.000; Cl -1.839 1.096 -0.841; Cl 2.082 0.901 -0.455; C 1.634 -2.940 0.585; C 0.692 -2.397 1.650; C 1.452 -1.547 2.657; C -0.029 -3.537 2.353; O -0.341 -1.624 1.040; H 2.393 -3.590 1.024; H 1.074 -3.515 -0.154; H 2.158 -2.125 0.076; H 0.762 -1.129 3.393; H 1.976 -0.726 2.158; H 2.203 -2.137 3.187; H -0.725 -3.142 3.094; H -0.596 -4.126 1.630; H 0.683 -4.193 2.857"}}, {"species": "InCl2(OH)", "name": "dichloro(hydroxo)indium", "formula": "HCl2InO", "spin": "singlet", "starts_relaxed": {"by the learned potential": 24, "by DFT, until clearly higher": 3}, "in_PBE0-D3(BJ)": {"bonds_to_the_centre": [{"ligand": "Cl", "count": 1, "distances_Å": {"In–Cl": 2.292}, "bond_order": 0.94, "relaxed_force_constant_N_per_m": 233, "ligand's_intrinsic_charge_e": -0.35}, {"ligand": "Cl", "count": 1, "distances_Å": {"In–Cl": 2.308}, "bond_order": 0.9, "relaxed_force_constant_N_per_m": 219, "ligand's_intrinsic_charge_e": -0.37}, {"ligand": "OH", "count": 1, "distances_Å": {"In–O": 1.962}, "bond_order": 0.82, "relaxed_force_constant_N_per_m": 325, "ligand's_intrinsic_charge_e": -0.45}], "angles_degrees": {"Cl–In–Cl": [120], "Cl–In–O": [120]}, "centre's_charge_e": {"intrinsic": 1.17, "Bader": 1.7}, "dipole_moment_D": 1.34, "highest_filled_level_eV": -9.27, "orbital_gap_eV": 6.64, "zero_point_energy_kJ_per_mol": 40.3, "entropy_at_298_K_J_per_mol_K": 349, "strongest_harmonic_infrared_bands_[cm⁻¹,km/mol]": [[313, 82], [392, 70], [625, 81], [850, 73], [3891, 79]], "atoms_Å": "In 0.000 0.000 0.000; Cl -1.011 -1.942 0.677; Cl -1.238 1.928 -0.274; O 1.931 0.014 -0.348; H 2.243 0.878 -0.626"}}, {"species": "Me2C=CH2", "name": "isobutene", "formula": "C4H8", "smiles": "C=C(C)C", "spin": "singlet"}], "run_times": ["search over shapes, conformers and spins, with the learned potential OrbMol-v2, 3 runs (5 to 17 atoms): 18 to 123 s each on 4 vCPUs (AMD EPYC, Intel Xeon).", "PBE0-D3(BJ) relaxations and vibrations, in the DFT code (17 atoms): 257 s on 8 vCPUs (AMD EPYC).", "single points in four functionals, with PBE0's charges and bond orders, in the DFT code, 2 runs (17 atoms): 168 to 174 s each on 8 vCPUs (AMD EPYC).", "PBE0-D3(BJ) relaxations and vibrations, in the DFT code, 2 runs (5 to 12 atoms): 16 to 164 s each on 4 vCPUs (AMD EPYC).", "single points in four functionals, with PBE0's charges and bond orders, in the DFT code, 2 runs (5 to 12 atoms): 53 to 76 s each on 4 vCPUs (AMD EPYC).", "PBE0 single points without and with spin–orbit coupling, in the DFT code, 2 runs (17 atoms): 19 to 20 s each on 8 vCPUs (AMD EPYC).", "CCSD(T) in a triple-zeta basis, and MP2 in a quadruple-zeta one, in the DFT code, 2 runs (17 atoms): 484 to 527 s each on 16 vCPUs (AMD EPYC).", "PBE0 single points without and with spin–orbit coupling, in the DFT code, 2 runs (5 to 12 atoms): 4 to 10 s each on 4 vCPUs (AMD EPYC).", "CCSD(T) in a triple-zeta basis, and MP2 in a quadruple-zeta one, in the DFT code, 2 runs (5 to 12 atoms): 16 to 22 s each on 8 vCPUs (AMD EPYC).", "search for the saddle point, with the learned potential OrbMol-v2 (17 atoms): 270 s on 4 vCPUs (AMD EPYC).", "PBE0-D3(BJ) saddle search and vibrations, in the DFT code (17 atoms): 200 s on 8 vCPUs (AMD EPYC)."]}